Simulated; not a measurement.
{"formula": "Ti2Cu", "space_group": "Cmcm", "property": "relaxed structure and formation energy", "method": {"name": "r²SCAN", "program": "dft", "known_error": "On alloys and other crystals with few anions or none in our tests, it missed measured formation enthalpies by 0.05 eV per atom and volumes by 1.5% on average. Its competing phases and elements may have used any of our builds. Put on one zero, their energies agreed within 0.13 meV per atom in nine of ten, but about one magnetic run in fifty ended in another state."}, "notes": ["The hull is built from a list of measured and predicted phases of these elements, in the same method. Most of those were relaxed by a learned potential and then loosely by DFT, which in a few left the potential's cell as it was.", "In our tests the cohesive energies of 22 transition metals missed by 0.4 eV per atom on average, and a compound carries its elements' errors in proportion.", "The states at the Fermi level are averaged over about 0.1 eV.", "A label such as Ti1 counts that element's sites, in the structure's order.", "The formation energy is relative to ω-Ti (lower in r²SCAN than its usual form) and fcc Cu.", "r²SCAN can give a metal moments that are too large, or that the real one lacks, and can choose the wrong order."], "caution": "Some of these results are doubtful; see the notes after them.", "structure": {"cell": {"a": 2.825, "b": 14.569, "c": 4.423}, "sites": [["Ti", "4c", 0, 0.0981, 0.25], ["Ti", "4c", 0, 0.782, 0.25], ["Cu", "4c", 0, 0.4468, 0.25]], "relaxed_in": "r²SCAN", "before_relaxation": {"source": "a calculated one from the Open Quantum Materials Database", "space_group": "Cmcm", "cell": {"a": 2.976, "b": 13.568, "c": 4.47}, "sites": [["Ti", "4c", 0, 0.0836, 0.25], ["Ti", "4c", 0, 0.7576, 0.25], ["Cu", "4c", 0, 0.415, 0.25]]}}, "values": {"formation_energy_eV_per_atom": -0.052, "energy_above_hull_meV_per_atom": 65, "cohesive_energy_eV_per_atom": 4.47, "band_gap_eV": 0.0, "states_at_fermi_level_per_eV_per_atom": 0.97, "unenhanced_sommerfeld_coefficient_mJ_per_K2_per_mol_of_atoms": 2.29, "density_g_per_cm3": 5.81, "volume_Å3_per_atom": 15.17, "magnetic_order": "antiferromagnetic", "kind_of_order_is_decided_in_this_method": true, "net_moment_μB_per_formula_unit": 0.0, "dimensions_of_bonding": 3, "is_polar": false, "nearest_neighbours_Å": {"Ti–Cu": 2.62, "Ti–Ti": 2.78}, "neighbours": {"Ti1": "6 Cu (2 at 2.62 and 4 at 2.70 Å) and 6 Ti (2 at 2.82, 2 at 2.83 and 2 at 3.03 Å) [anticuboctahedron]", "Ti2": "10 Ti at 2.78 to 3.03 Å and 2 Cu at 2.79 Å [anticuboctahedron]", "Cu": "8 Ti (2 at 2.62, 4 at 2.70 and 2 at 2.79 Å) and 4 Cu (2 at 2.70 and 2 at 2.83 Å) [anticuboctahedron]"}, "lowest_mixture_of_other_formulas": [{"formula": "TiCu", "space_group": "P4/nmm", "share_of_atoms": 0.667, "formation_energy_eV_per_atom": -0.143, "structure_is_from": "the Materials Project"}, {"formula": "Ti", "share_of_atoms": 0.333}], "energy_above_that_mixture_meV_per_atom": 44}, "measured": ["Measured on Ti2Cu (I4/mmm): formation enthalpy -24.6 kJ/mol, or -0.08499 eV/atom (calorimetry).", "Measured on Ti2Cu (I4/mmm): formation enthalpy -24.6 kJ/mol (calorimetry)."], "notes_on_the_results": {"notes": ["DFT reaches this structure both by itself and after a learned potential has taken the relaxation's first steps. No distortion of lower symmetry was looked for, except any that an order of spins or orbitals brings, so the crystal may be unstable against one.", "The crystal's relaxation moved far from the starting structure.", "The crystal lies 65 meV per atom above another structure of this formula, one from the Materials Project in space group I4/mmm. That structure has a formation energy of −0.117 eV per atom and 15.2 Å³ per atom, and is listed with 3 atoms in its primitive cell. On its own mesh of k-points, that structure's gap is zero in r²SCAN. The Materials Project or the COD lists a sample in that space group."]}, "run_times": {"relaxation_and_ground_state": ["The learned potential PET-MAD, first guess at the structure, which DFT may not use (6 atoms): 9 s on 4 vCPUs (AMD EPYC).", "r²SCAN single point, 27 runs: from 8 s (6 atoms, 360 k-points, light settings) to 74 s (6 atoms, 960 k-points, spin-polarised) on 4 vCPUs (Intel Xeon), summing to 11 min.", "r²SCAN single point, 10 runs (spin-polarised): from 7 s (12 atoms, 192 k-points, light settings) to 28 s (12 atoms, 200 k-points, light settings) on 16 vCPUs, summing to 2.5 min.", "r²SCAN relaxation, 8 runs: from 16 s (6 atoms, 450 k-points, spin-polarised, 2 steps) to 88 s (12 atoms, 210 k-points, spin-polarised, 16 steps) on 16 vCPUs (Intel Xeon), summing to 4.6 min.", "r²SCAN relaxation, 3 runs (6 atoms): from 15 s (450 k-points, 2 steps) to 49 s (450 k-points, 11 steps) on 4 vCPUs (Intel Xeon), summing to 95 s.", "r²SCAN single point, 9 runs (12 atoms, spin-polarised, light settings): from 12 s to 78 s (both of those: 192 k-points) on 16 vCPUs, summing to 6.6 min.", "r²SCAN single point, 5 runs (spin-polarised, light settings): from 63 s (12 atoms, 200 k-points) to 1.7 min (6 atoms, 360 k-points) on 4 vCPUs (Intel Xeon), summing to 6.8 min.", "r²SCAN relaxation (6 atoms, 450 k-points, spin-polarised, 16 steps): 7.9 min on 16 vCPUs (Intel Xeon).", "r²SCAN single point with band energies (12 atoms, 480 k-points, bands at 246 k-points, spin-polarised): 38 s on 16 vCPUs (Intel Xeon).", "Together these used 7.2 vCPU-hours."]}}